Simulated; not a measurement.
{"subject": "Segregation of Al in place of Ti to the coherent interface of C54 TiSi2(001) with O-terminated α-quartz SiO2(0001)", "series": ["Guests in place of Ti at the coherent interface of C54 TiSi2(001) with O-terminated α-quartz SiO2(0001), in which the guest changes", "Al in place of Ti at the interfaces of TiSi2 (C54), in which the other material or the faces that meet changes"], "method": "Plane-wave PAW r²SCAN, at a cutoff of 540 eV, with no spin–orbit coupling, zero-point energy or entropy. The periodic cell has 108 sites and one guest for every 0.59 nm² of the interface, 8.2 Å from its images. Its size is fixed, and its second interface, whose atoms are held, is 12.8 Å away across the TiSi2. The learned potential PET-MAD proposed forms at the interface from 38 starts. r²SCAN relaxed 2 of those forms, mostly the likeliest to be lowest. The perfect crystal, in a cell of 96 sites, was searched likewise. Throughout, the perfect crystal included, the guest replaces one Ti atom. It may prefer another sort of site, which isn't compared here. A guest beside a vacancy wasn't tried, and a large one may lie lower there. Nor was it tried on the sites of the SiO2 or inside that, where it may lie lower. Relaxations ran to 0.015 eV/Å, looser than the program's default, on 6 k-points with a Gaussian smearing of 0.25 eV. Each energy is a single point on 41 k-points, at a smearing of 0.15 eV, with a search for lower electronic states, extrapolated to no smearing. In those the program solves a few k-points and interpolates to the rest, which isn't its default, and the search's trials take a coarser mesh. The other cells' meshes are about as dense. The other methods are such single points on r²SCAN's lowest structures, scaled to their own volume of TiSi2: PBEsol (510 eV, lengths × 0.996) and RPBE (510 eV, lengths × 1.0114). Neighbours are an element's atoms up to 1.25 times as far as its nearest. A segregation energy is a form's energy less that of the guest's lowest form in the perfect crystal, so a negative one means that the interface binds it. Whether the guest would dissolve or precipitate isn't tested.", "known_errors": "In our tests on 6 cases at interfaces, twice the area moved the lowest segregation energy by 0.04 eV on average (8% of the mean size, and at most 0.11 eV), and the change in the work of separation by 0.07 eV on average (8% of the mean size, and at most 0.18 eV). Harder searches on other potentials found a form over 0.05 eV lower, in the bulk or at the interface, in none of 20 random cases, and on the faces in 4 of 20. None of those tests had a compound wire or SiO2. ", "lab_check": "Too few measurements could be compared to pass or fail our segregation energies at interfaces. Against the only one, a loosely measured enthalpy at Al's interface with Al₂O₃, r²SCAN bound the guest too weakly, by 57% of the measured size.", "clean_interface": {"method": "r²SCAN", "surface_cells_of_wire_and_partner": [1, 1], "angle_between_their_shortest_lattice_vectors_deg": 0.1, "wire_strain_percent": 0, "partner_principal_strains_percent": [-2.9, -3.4], "wire_thickness_A": 12.8, "partner_thickness_A": 11.4, "wire_atoms_in_a_full_layer": 9, "wire_atoms_added_at_the_interface": -6, "wires_outer_layers": [{"atoms": 3, "spacing_from_the_partners_first_layer_A": 0.36}, {"atoms": 9, "spacing_from_the_partners_first_layer_A": 2.23}], "pairs_across_the_interface": {"Si-O": {"shortest_A": 1.65, "within_2.12_A": {"pairs_per_nm2": 6.8, "mean_A": 1.7}}, "Si-Si": {"shortest_A": 2.88}, "Ti-O": {"shortest_A": 1.94, "within_2.71_A": {"pairs_per_nm2": 11.9, "mean_A": 2.22}}, "Ti-Si": {"shortest_A": 2.91, "within_3.25_A": {"pairs_per_nm2": 3.4, "mean_A": 3.07}}}, "work_of_separation_J_m2": 6.42, "parted_face": "The faces keep the interface's own arrangement or number of atoms, so they aren't both perfect.", "work_of_adhesion_against_a_perfect_face_J_m2": 6.09, "work_of_parting_one_layer_within_the_wire_J_m2": 3.26, "bonds_that_the_partners_bare_face_formed_A": {"O-O": [1.61, 1.61, 1.61]}, "found_by": "learned potentials' searches over translations and the number of the wire's formula units, with the lowest forms relaxed in r²SCAN. The orientation and termination were chosen, and the interface was kept sharp."}, "in_the_perfect_crystal": [{"form": "in place of Ti", "r²SCAN": {"site_without_the_guest": {"neighbours": "10 Si at a mean 2.67 Å and 4 Ti at a mean 3.19 Å", "Voronoi_volume_A3": 14.0}, "guest_to_neighbours_A": {"Si": [2.6, 2.6, 2.6, 2.6, 2.83, 2.83, 2.83, 2.83, 2.88, 2.89], "Ti": [3.18, 3.18, 3.18, 3.19]}, "guest_Voronoi_volume_A3": 15.1, "largest_move_of_the_host_A": 0.11, "guest_Bader_charge_e": 1.82}}], "at_the_interface": [{"form": "off its site, 0.5 Å from the plane, towards the SiO2, with one Ti site (the tightest) left empty 1.9 Å away", "such_places_per_nm2": 1.7, "r²SCAN": {"site_without_the_guest": {"neighbours": "2 O at a mean 1.97 Å and 4 Si at a mean 2.66 Å", "Voronoi_volume_A3": 11.9}, "guest_off_that_site_A": 1.91, "guest_to_neighbours_A": {"O": [1.69, 1.77]}, "guest_Voronoi_volume_A3": 13.7, "largest_move_of_the_host_A": 0.58, "guest_Bader_charge_e": 2.36, "segregation_energy_eV": -2.79}}, {"form": "in place of Ti, 1.4 Å from the plane (the roomiest site)", "such_places_per_nm2": 1.7, "r²SCAN": {"site_without_the_guest": {"neighbours": "1 O at a mean 2.34 Å, 9 Si at a mean 2.74 Å and 3 Ti at a mean 3.15 Å", "Voronoi_volume_A3": 14.7}, "guest_to_neighbours_A": {"Si": [2.46, 2.53, 2.75, 2.76, 2.85, 2.87, 2.9, 2.99, 3.02], "O": [2.78], "Ti": [3.03, 3.04, 3.09]}, "guest_Voronoi_volume_A3": 15.9, "largest_move_of_the_host_A": 0.23, "guest_Bader_charge_e": 1.36, "segregation_energy_eV": -1.19}}], "lowest_form": {"segregation_energy_eV": {"r²SCAN": -2.79, "PBEsol": -2.42, "RPBE": -2.61}, "agreement": "The methods agree on the sign. In r²SCAN, PBEsol and RPBE the interface binds the guest. They span 0.37 eV, or 13% of the largest."}, "cohesion": {"method": "The cell is parted between its two materials by 13 Å of vacuum, with a dipole correction, and relaxed. The change in the work of separation is the guest's energy on the faces less that in its lowest form at the interface (Rice and Wang's measure), so a positive one strengthens it and a negative one embrittles it. This is ideal brittle parting, with no plasticity, and it matters only as far as the guest gathers there. r²SCAN relaxed 3 of the potential's forms on the faces. The two materials stay joined at the cell's second interface.", "lab_check": "This sort missed its lab check, of the sign of a guest's effect on adhesion. With the guest in the lowest form that counted on either face, r²SCAN (in some cases r²SCAN+rVV10) had the right sign in 12 of 13 cases where it lowers a measured adhesion, and in 6 of 11 where it raises one (3 of 11 before we found values on oxides' faces unsound, and stopped counting them). With the guest kept on the wire's face those were 9 of 13 and 9 of 11. Most of the measurements are loose, and a bare face can be far more reactive than a real one.", "doubts": ["The bare oxygen-rich face is far more reactive than a real one, and the lowest way of pairing its oxygens wasn't searched for.", "Some of these results are doubtful; see the notes after them."], "with_the_guest_on_the_face_of_the_wire": {"form": "in place of Ti, 0.2 Å beneath the outermost plane of the face of TiSi2", "r²SCAN": {"site_without_the_guest": {"neighbours": "4 Si at a mean 2.49 Å and 2 Ti at a mean 3.03 Å"}, "guest_to_neighbours_A": {"Si": [2.45, 2.45, 2.46, 2.46], "Ti": [2.96, 2.96]}, "largest_move_of_the_host_A": 0.17, "guest_Bader_charge_e": 1.49, "change_in_work_function_eV": 0.56, "segregation_energy_eV": -3.16}, "change_in_work_of_separation_eV_per_guest": {"r²SCAN": -0.38, "PBEsol": -0.7, "RPBE": -0.32}, "at_this_coverage": {"r²SCAN": {"J_m2": -0.1, "percent_of_the_clean_work": -1.6}}, "agreement": "The methods agree on the sign. In r²SCAN, PBEsol and RPBE it lowers the work of this parting, which may not be the easiest. They span 0.38 eV, or 54% of the largest."}, "with_the_guest_on_the_face_of_the_other_material": "No value is given. That parting may be the easier one.", "notes_on_the_results": {"doubts": ["Relaxed again without the guest, the host of the form on the TiSi2 ends in another form, 0.19 eV below the clean parted cell in r²SCAN. The guest's energies there count from that host. If it takes that form only once the guest has gone, they're too high by as much.", "In r²SCAN, on the faces, the cell without the guest is magnetic, which may be an artefact.", "The clean TiSi2 parts more easily within itself, so this isn't where the joint would break, and its own atoms may also gain by staying on the other face.", "So its faces are metastable, and the value of a guest that disturbs them is unsure by up to about 1.6 eV."]}}, "structure": {"about": "The lowest form at the interface, relaxed in r²SCAN, in Å, from the guest outwards. The interface is normal to z.", "cell": [[7.115, 4.132, 0.0], [-7.158, 4.132, 0.0], [-1.769, 0.437, 24.259]], "atoms": "Al 0.00 0.00 0.00; O 0.79 -0.49 1.42; O -0.93 1.46 0.38; Si -1.12 -0.98 -1.90; Si 1.34 0.51 -1.95; Ti -1.10 1.86 -1.75; Si 1.43 -1.89 1.80; Si -1.01 2.33 1.76; Ti 1.31 -2.25 -1.79; O 1.54 -2.77 0.40; O -1.87 -1.64 2.35; O 0.48 2.53 2.35; Si 1.23 3.09 -1.81; O -1.86 1.61 2.92; O 0.50 -2.62 2.90; Si -3.43 0.58 -1.91; O 3.89 1.38 0.37; O 2.91 -1.72 2.40; Si 0.10 1.17 -3.98; Si 3.64 -1.00 -1.83; Si -3.35 -1.85 1.75; O 0.83 0.52 4.12; Si 1.39 1.90 3.53; O -4.04 -0.48 1.26; Si 0.10 -1.58 -3.97; Si -0.95 -2.27 3.54; O 2.85 1.60 2.88; Ti 3.67 1.85 -1.82; Ti -2.29 -0.21 -4.00; Ti 2.50 -0.21 -4.01; Si -4.74 0.01 -0.15; Si 4.79 0.03 -0.14; O -0.90 -1.24 4.78; Si -3.31 1.85 3.59; Si -2.30 2.54 -3.96; Si 2.44 2.55 -3.96; Si -0.01 -0.04 5.38; Ti 0.09 3.92 -3.97; O 5.43 -0.42 1.31; O -3.85 0.45 4.15; O 1.43 2.92 4.78; Ti 0.09 -0.22 -6.11; O -0.96 1.09 6.03; Si -4.65 1.18 -3.98; O 3.85 -1.26 4.83; Si 4.88 1.17 -3.98; Si 6.09 0.58 -1.90; Si 0.04 2.51 -6.11; O 1.01 -0.53 6.53; Si -2.25 1.18 -6.12; Si 2.50 1.19 -6.12; Si -2.32 -1.63 -6.11; Si 2.44 -1.62 -6.12; Si 0.14 -2.96 -6.12; O 5.57 0.49 4.11; Si 4.75 -0.05 5.40; Si -4.75 -0.05 5.40; O 3.81 1.09 6.03; Si -0.86 2.22 7.19; O -1.37 3.60 6.53; Si 1.54 -1.90 7.19; O -3.78 -0.56 6.57; Ti -4.67 -0.22 -6.11; Ti 4.85 -0.23 -6.11; O -1.71 -1.72 7.71; O 0.66 2.38 7.71; Si -3.22 -1.93 7.20; Si -1.15 0.42 -8.26; O -5.68 1.11 6.01; Si 1.31 -0.94 -8.24; O 3.05 -1.71 7.72; Ti 1.26 1.82 -8.24; Ti -1.10 -2.32 -8.24; O 0.66 -2.32 8.47; O -1.73 1.82 8.48; Si -3.45 -0.94 -8.24; Si 3.61 0.43 -8.25; Si 1.25 -3.71 -8.26; O 3.04 1.77 8.49; Si -0.85 -2.19 9.00; Ti 3.66 -2.32 -8.24; Si 1.52 1.92 9.00; O 1.04 0.56 9.70; Si -3.25 1.95 9.01; Si 6.07 -0.93 -8.24; O -0.97 -1.05 10.18; O -3.71 0.58 9.69; O -1.31 -3.56 9.69; Si 1.26 0.38 -10.35; Si -1.12 -0.93 -10.38; Ti -1.12 1.81 -10.42; Ti 1.28 -2.33 -10.43; O 3.80 -1.04 10.19; Si -3.49 0.38 -10.35; Si 1.24 3.20 -10.38; Si 3.64 -0.93 -10.38; Ti 3.64 1.81 -10.42; Ti 0.69 0.05 11.48; O -5.70 -1.07 10.17; Si -1.76 -1.13 11.69; Si 6.02 0.38 -10.34; Si -1.50 1.48 11.88; Si 0.61 3.00 11.68; Si 3.00 -1.13 11.70; Ti -4.06 0.06 11.47; Si 0.90 -2.65 11.88; Si 3.25 1.48 11.89; Ti 5.45 0.06 11.47"}, "run_times": ["relaxations with the learned potential PET-MAD, which propose the guest's sites, 3 runs (96 to 108 atoms): 46 to 300 s each on 16 vCPUs (AMD EPYC, Intel Xeon).", "r²SCAN relaxation, 13 runs (96 to 108 atoms): 93 to 688 s each on 8 vCPUs (AMD EPYC, AMD EPYC 9755, Intel Xeon).", "r²SCAN single point, with a search for lower electronic states, in the DFT code, 4 runs (96 to 108 atoms): 337 to 735 s each on 8 vCPUs (AMD EPYC).", "PBEsol stresses of the perfect crystal, for its lattice, in the DFT code (6 atoms): 76 s on 16 vCPUs (AMD EPYC).", "PBEsol single point, with a search for lower electronic states, in the DFT code, 5 runs (96 to 108 atoms): 206 to 1,119 s each on 8 vCPUs (AMD EPYC, Intel Xeon).", "RPBE stresses of the perfect crystal, for its lattice, in the DFT code (6 atoms): 59 s on 16 vCPUs (AMD EPYC).", "RPBE single point, with a search for lower electronic states, in the DFT code, 3 runs (96 to 108 atoms): 159 to 292 s each on 8 vCPUs (AMD EPYC).", "r²SCAN single point, with a search for lower electronic states, in the DFT code, in which at least one calculation stopped for want of memory (108 atoms): 508 s on 8 vCPUs (AMD EPYC).", "r²SCAN single point, with a search for lower electronic states, in the DFT code (108 atoms): 940 s on 16 vCPUs (AMD EPYC 9755).", "PBEsol single point, with a search for lower electronic states, in the DFT code, 2 runs (108 atoms): 19 to 28 s each on one H100.", "RPBE single point, with a search for lower electronic states, in the DFT code, 4 runs (108 atoms): 21 to 41 s each on one H100.", "r²SCAN single point, with a search for lower electronic states, in the DFT code (108 atoms): 41 s on one H200.", "r²SCAN single point, with a search for lower electronic states, in the DFT code, 4 runs (108 atoms): 29 to 43 s each on one H100.", "RPBE single point, with a search for lower electronic states, in the DFT code, in which at least one calculation stopped for want of memory, 2 runs: 72 to 105 s each on 8 vCPUs (AMD EPYC).", "PBEsol single point, with a search for lower electronic states, in the DFT code (108 atoms): 22 s on one H200.", "RPBE single point, with a search for lower electronic states, in the DFT code (108 atoms): 28 s on one H200."]}